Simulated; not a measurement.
{"formula": "CoSb2O6", "space_group": "P-31m", "property": "relaxed structure and formation energy", "method": {"name": "r²SCAN+U (U = 2.3 eV on Co)", "program": "dft", "known_error": "On oxides and halides with a U in our tests, it missed measured formation enthalpies by 0.03 eV per atom and volumes by 1% on average. Its competing phases and elements may have used any of our builds. Put on one zero, their energies agreed within 0.13 meV per atom in nine of ten, but about one magnetic run in fifty ended in another state."}, "notes": ["A learned potential took the relaxation's first steps, and DFT finished it. No distortion of lower symmetry was looked for, except any that an order of spins or orbitals brings, so the crystal may be unstable against one.", "The values with spin–orbit coupling rest on a further run, with no atom moved and the spins started along c. All the others leave it out.", "The hull is built from a list of measured and predicted phases of these elements, in the same method. Most of those were relaxed by a learned potential and then loosely by DFT, which in a few left the potential's cell as it was.", "The energies of the metals with a U, and of O₂, F₂ and Cl₂, each have a shift that is fitted to measured formation enthalpies.", "The formation energy is relative to Co's fitted energy, rhombohedral Sb and O₂'s fitted energy.", "Its gap is called direct or indirect in the zone of the magnetic cell, which is twice as large as the crystal's primitive cell and folds its bands.", "In our tests on oxides, the gap in r²SCAN with a U missed measured ones by 0.5 eV on average, and was about as often too wide as too narrow.", "r²SCAN+U can choose the wrong magnetic order, or give one to a crystal that really has none."], "caution": "Some of these results are doubtful; see the notes after them.", "values": {"formation_energy_eV_per_atom": -1.553, "energy_above_hull_meV_per_atom": 82, "band_gap_eV": 2.37, "gap_is_direct": false, "least_direct_gap_eV": 2.51, "density_g_per_cm3": 6.32, "volume_Å3_per_atom": 11.63, "magnetic_order": "antiferromagnetic", "kind_of_order_is_decided_in_this_method": true, "net_moment_μB_per_formula_unit": 0.0, "formation_energy_with_spin_orbit_eV_per_atom": -1.544, "band_gap_with_spin_orbit_eV": 2.38, "dimensions_of_bonding": 3, "is_polar": false, "nearest_neighbours_Å": {"Sb–O": 1.99, "Co–O": 2.17}, "neighbours": {"Co": "6 O at 2.17 Å [CoO₆ octahedron, angles 87 to 93°]", "Sb": "6 O at 1.99 Å [SbO₆ octahedron, angles 82 to 94°]", "O": "2 Sb at 1.99 Å and 1 Co at 2.17 Å"}, "shortest_distances_of_other_pairs_Å": {"Sb–Sb": 3.0, "Co–Sb": 3.74}, "lowest_mixture_of_other_formulas": [{"formula": "CoSbO4", "space_group": "I4_1md", "share_of_atoms": 0.667, "formation_energy_eV_per_atom": -1.451, "structure_is_by_analogy": true}, {"formula": "SbO2", "space_group": "C2/c", "share_of_atoms": 0.333, "formation_energy_eV_per_atom": -1.597, "structure_is_from": "the Materials Project"}], "energy_above_that_mixture_meV_per_atom": -53}, "measured": ["Measured on Co(SbO3)2 (P42/mnm): optical gap 1.82 eV (powder, UV-visible spectroscopy).", "Measured on CoSb2O6 (P42/mnm): volume 11.14 Å³/atom (diffraction)."], "structure": {"cell": {"a": 5.193, "c": 4.481}, "sites": [["Co", "1a", 0, 0, 0], ["Sb", "2d", "1/3", "2/3", 0.5], ["O", "6k", 0.3516, 0, 0.263]], "relaxed_in": "r²SCAN+U (U = 2.3 eV on Co)", "before_relaxation": {"source": "a calculated one from the Open Quantum Materials Database", "space_group": "P-31m", "cell": {"a": 5.188, "c": 4.464}, "sites": [["Co", "1a", 0, 0, 0], ["Sb", "2d", "1/3", "2/3", 0.5], ["O", "6k", 0.3496, 0, 0.2582]]}}, "notes_on_the_results": {"notes": ["Through its 6 O, Co shares corners with 12 Sb. Through its 6 O, Sb shares edges with 3 Sb, and corners with 6 Co.", "The crystal lies 82 meV per atom above another structure of this formula, a measured one (COD 1530639) in space group P4_2/mnm. That structure has a formation energy of −1.635 eV per atom and 11.3 Å³ per atom, and is listed with 18 atoms in its primitive cell. On its own mesh of k-points, that structure's gap is 1.1 eV in r²SCAN+U (a full calculation may find another magnetic order, and a gap that differs by about 1 eV).", "The relaxed crystal is itself among the listed phases, one built by analogy with a form of MnSb₂O₆.", "Occupations of the d shells' natural orbitals, out of 1 for each spin, with U = 2.3 eV on Co: Co, majority 1.00 × 3, 0.99 × 2 and minority 0.99 × 2, 0.09 × 2, 0.03.", "The electrons with a U may settle in several states, and this is the lowest that a search found in this cell."]}, "run_times": {"relaxation_and_ground_state": ["r²SCAN+U single point, 15 runs: from 5 s (9 atoms, 96 k-points, light settings) to 17 s (9 atoms, 490 k-points, spin-polarised) on 4 vCPUs, summing to 2.3 min.", "r²SCAN+U single point, 3 runs (spin-polarised): from 7 s (18 atoms, 245 k-points) to 12 s (36 atoms, 48 k-points, light settings) on 16 vCPUs (AMD EPYC), summing to 30 s.", "r²SCAN+U search for the lowest filling of the orbitals, 2 runs (spin-polarised, light settings): 5 s (18 atoms, 18 k-points) and 16 s (9 atoms, 36 k-points) on 4 vCPUs.", "r²SCAN+U relaxation (9 atoms, 96 k-points, spin-polarised, 6 steps): 12 s on 4 vCPUs (AMD EPYC).", "r²SCAN+U single point with band energies, 2 runs (18 atoms, 245 k-points, spin-polarised): 9 s (bands at 9 k-points) and 11 s (bands at 52 k-points) on 16 vCPUs (AMD EPYC).", "r²SCAN+U single point with band energies (18 atoms, 48 k-points, bands at 9 k-points, spin-polarised): 13 s on 4 vCPUs (AMD EPYC).", "r²SCAN+U+SOC single point with band energies (18 atoms, 48 k-points, bands at 9 k-points): 45 s on 16 vCPUs (AMD EPYC).", "Together these used 38 vCPU-minutes."]}}